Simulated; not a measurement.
{"formula": "CsFePO4·6H2O", "space_group": "Imm2", "property": "lattice thermal conductivity", "of": {"temperature_K": 300}, "method": {"name": "harmonic phonons by finite displacements in r²SCAN+U", "program": "Our DFT code for the forces and phonopy 4.13 for the interpolation, with our own scripts for the force constants and sums", "known_error": "In our tests of r²SCAN, 11 of 136 crystals with a measured structure had an imaginary mode, and in 7 crystals whose lowest mode was at 20i to 73i cm⁻¹, VASP's lay within 9 cm⁻¹ of it."}, "notes": ["Wavevectors q are in the reciprocal axes of the conventional cell.", "The remaining notes are on the crystal's structure and ground state.", "In our tests on oxides, the gap in r²SCAN with a U missed measured ones by 0.5 eV on average, and was about as often too wide as too narrow.", "r²SCAN+U can choose the wrong magnetic order, or give one to a crystal that really has none.", "With a U, an order of the d orbitals can distort a crystal far more than it really does."], "caution": "Some of these results are doubtful; see the notes after them.", "values": {"conductivity_W_per_m_K": null}, "structure": {"cell": {"a": 6.942, "b": 7.243, "c": 10.116}, "sites": [["Cs", "2a", 0, 0, 0], ["Fe", "2b", 0, 0.5, 0.2661], ["H", "4c", 0.3834, 0, 0.4954], ["H", "4d", 0, 0.3842, 0.5258], ["H", "8e", 0.1732, 0.1992, 0.6993], ["H", "8e", 0.215, 0.1833, 0.3159], ["P", "2a", 0, 0, 0.4976], ["O", "2b", 0, 0.5, 0.0518], ["O", "2b", 0, 0.5, 0.4739], ["O", "4c", 0.1814, 0, 0.4088], ["O", "4d", 0, 0.174, 0.5862], ["O", "8e", 0.2268, 0.3032, 0.269]], "relaxed_in": "r²SCAN+U (U = 2.5 eV on Fe)", "starting_structure": "a calculated one from the Materials Project"}, "ground_state": {"method": "r²SCAN+U", "program": "our DFT code", "energy_above_hull_meV_per_atom": 0, "magnetic_order": "ferromagnetic", "kind_of_order_is_decided_in_this_method": false}, "notes_on_the_results": {"notes": ["No conductivity was calculated, since the Boltzmann equation needs every phonon to be real.", "There are imaginary modes at 5 of the 5 wavevectors that were calculated. The lowest calculated mode is 83i cm⁻¹ at q = (1/2, 0, 1/2). It has 96% of its kinetic energy on O, and moves the atoms mostly along b. O moves furthest. So the crystal would distort at 0 K, unless zero-point motion prevents it. Heat can make such a structure stable, which harmonic phonons can't show.", "Its d or f orbitals are ordered, and how its modes split depends on which of their states the search found.", "The remaining notes are on the crystal's structure and ground state.", "The crystal's relaxation began in space group F-43m with 25 atoms in the primitive cell, and didn't keep that symmetry.", "The lowest calculated mixture of competing phases rests on the fitted energy of Fe, with which that metal's compounds are usually off by 0.1 eV for each of its atoms, and seldom by over 0.3. Alloys and other metal-rich compounds of Fe are left out in r²SCAN+U, and one of them might lower the mixture.", "The magnetic order is undecided, since the lowest states are too close to rank with confidence."]}, "run_times": {"this_property": ["Our DFT code, r²SCAN+U single point (25 atoms, 4×4×4 k-mesh, spin-polarised): 46 s on 4 vCPUs (AMD EPYC).", "Our DFT code, r²SCAN+U single point, 191 runs (spin-polarised): from 18 s (25 atoms, 4×4×4 k-mesh) to 2.5 min (50 atoms, 32 k-points) on 16 vCPUs, summing to 2.6 h.", "Our DFT code, PBEsol+U single point, 2 runs (25 atoms, 48 k-points, spin-polarised): 21 to 23 s each on 4 vCPUs (AMD EPYC).", "Our DFT code, PBEsol+U search for the lowest filling of the orbitals (25 atoms, 16 k-points, spin-polarised, light settings): 19 s on 4 vCPUs (AMD EPYC).", "Our DFT code, PBEsol+U relaxation, 2 runs (25 atoms, spin-polarised): 12 s (144 k-points, 2 steps) and 18 s (48 k-points, 8 steps) on 16 vCPUs (AMD EPYC).", "Our DFT code, PBEsol+U single point with band energies, 2 runs (25 atoms, 144 k-points, spin-polarised): 12 s (bands at 16 k-points) and 22 s (bands at 57 k-points) on 16 vCPUs (AMD EPYC).", "Our DFT code, PBEsol+U DFPT permittivity and Born charges with their ground state (25 atoms, 48 k-points, spin-polarised): 1.8 min on 16 vCPUs (AMD EPYC).", "phonopy, phonon spectrum and thermal properties from given force constants (25 atoms): 10 s on 4 vCPUs (AMD EPYC).", "phonopy, phonon density of states from given force constants (25 atoms): 5 s on 4 vCPUs (AMD EPYC).", "Together these used 43 vCPU-hours."]}}